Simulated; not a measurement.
{"formula": "La3C2I3", "space_group": "C222_1", "property": "Bader charges", "method": {"name": "r²SCAN+rVV10, with Bader's analysis of the density", "program": "our DFT code", "known_error": "In our tests on over 100 crystals, our DFT code's and VASP's mean charges of an element differed by 0.01 e in the median, and by about 0.3 e at most, in perchlorates, where our DFT code's match a calculation with all the electrons."}, "notes": ["Sites are numbered by element in the order of the structure's list, and are given only where an element's atoms differ by 0.05 e or more.", "A Bader charge is not an oxidation state: in a salt it's usually smaller, and in an alloy it also counts how the atoms share the space.", "Our own script averages the atoms' charges, and gives any maximum of the density on a bond between two like atoms of a non-metal or metalloid to those atoms.", "The values leave out spin–orbit coupling."], "caution": "The crystal's structure or ground state is in some doubt; see the notes after the results.", "structure": {"cell": {"a": 12.051, "b": 17.75, "c": 17.735}, "sites": [["La", "4b", 0, 0.1293, 0.25], ["La", "4b", 0, 0.3314, 0.25], ["La", "8c", 0.0252, 0.3691, -0.0001], ["La", "8c", 0.0303, 0.1453, 0.4797], ["La", "8c", 0.2196, 0.2705, 0.1039], ["La", "8c", 0.223, 0.2525, 0.3806], ["La", "8c", 0.2455, 0.4855, 0.8998], ["C", "8c", 0.0023, 0.2216, 0.3498], ["C", "8c", 0.0029, 0.278, 0.0958], ["C", "8c", 0.2458, 0.4016, 0.0238], ["C", "8c", 0.2473, 0.1563, 0.4711], ["I", "8c", 0.0026, 0.2426, 0.6344], ["I", "8c", 0.0118, 0.0099, 0.8803], ["I", "8c", 0.0179, 0.4967, 0.3662], ["I", "8c", 0.2291, 0.3686, 0.7423], ["I", "8c", 0.2421, 0.1127, 0.7464], ["I", "8c", 0.247, 0.1148, 0.0065]], "relaxed_in": "r²SCAN+rVV10", "starting_structure": "a calculated one from the Materials Project"}, "values": {"mean_charges_e": {"La": 1.61, "C": -1.32, "I": -0.73}, "charges_of_unlike_sites_e": {"La1": 1.65, "La2": 1.62, "La3": 1.59, "La4": 1.59, "La5": 1.6, "La6": 1.58, "La7": 1.64, "C1": -1.31, "C2": -1.33, "C3": -1.29, "C4": -1.34}, "mean_basin_volumes_Å3": {"La": 23.2, "C": 16.1, "I": 45.0}}, "ground_state": {"method": "r²SCAN+rVV10", "program": "our DFT code", "energy_above_hull_meV_per_atom": 0, "magnetic_order": "none"}, "notes_on_the_results": {"notes": ["The remaining notes are on the crystal's structure and ground state.", "The ground state's band edges weren't searched for again with spin–orbit coupling, so its gap with that may be too wide.", "In r²SCAN+rVV10, a gap as narrow as this crystal's is often half the real one, or less."]}, "run_times": {"this_property": ["Our DFT code, r²SCAN+rVV10 single point with Bader charges (64 atoms, 48 k-points): 5.7 min on 16 vCPUs (Intel Xeon)."]}}